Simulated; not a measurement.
{"formula": "C20H14ClFeNO2", "space_group": "P-1", "property": "electric field gradients and quadrupole couplings", "method": {"name": "r²SCAN+rVV10", "program": "dft", "known_error": "In our tests on 74 crystals, 83 quadrupole couplings of various elements lay typically 10% from the measured ones, and within 25% four times in five, though small ones can be far off."}, "notes": ["The gradients are for atoms at rest. Vzz is the tensor's principal value of largest size. A coupling is the size of eQVzz/h, for the isotope's tabulated quadrupole moment Q (Stone, IAEA, INDC(NDS)-0833, 2021). A site's number counts its element's sites in the structure's order.", "Our tests had no ²H, and no ¹⁴N in a molecule. Where water or a CH₃, NH₃ or NH₄ group turns, a measured coupling is an average, and can be far smaller."], "caution": "Some of these results are doubtful; see the notes after them.", "values": {"sites": {"N": {"Vzz_1e21_V_per_m2": -7.72, "asymmetry": 0.2, "isotope": "14N", "quadrupole_coupling_size_MHz": 3.82, "highest_NQR_line_MHz": 3.05}, "H1": {"Vzz_1e21_V_per_m2": 2.94, "asymmetry": 0.05, "isotope": "2H", "quadrupole_coupling_size_MHz": 0.203, "highest_NQR_line_MHz": 0.155}, "H2": {"Vzz_1e21_V_per_m2": 2.97, "asymmetry": 0.06, "isotope": "2H", "quadrupole_coupling_size_MHz": 0.206, "highest_NQR_line_MHz": 0.157}, "H3": {"Vzz_1e21_V_per_m2": 2.99, "asymmetry": 0.06, "isotope": "2H", "quadrupole_coupling_size_MHz": 0.207, "highest_NQR_line_MHz": 0.158}, "H4": {"Vzz_1e21_V_per_m2": 2.94, "asymmetry": 0.04, "isotope": "2H", "quadrupole_coupling_size_MHz": 0.203, "highest_NQR_line_MHz": 0.154}, "H5": {"Vzz_1e21_V_per_m2": 2.77, "asymmetry": 0.07, "isotope": "2H", "quadrupole_coupling_size_MHz": 0.191, "highest_NQR_line_MHz": 0.147}, "H6": {"Vzz_1e21_V_per_m2": 2.77, "asymmetry": 0.07, "isotope": "2H", "quadrupole_coupling_size_MHz": 0.191, "highest_NQR_line_MHz": 0.147}, "H7": {"Vzz_1e21_V_per_m2": 2.99, "asymmetry": 0.06, "isotope": "2H", "quadrupole_coupling_size_MHz": 0.207, "highest_NQR_line_MHz": 0.158}, "H8": {"Vzz_1e21_V_per_m2": 2.99, "asymmetry": 0.07, "isotope": "2H", "quadrupole_coupling_size_MHz": 0.207, "highest_NQR_line_MHz": 0.158}, "H9": {"Vzz_1e21_V_per_m2": 2.84, "asymmetry": 0.07, "isotope": "2H", "quadrupole_coupling_size_MHz": 0.196, "highest_NQR_line_MHz": 0.15}, "H10": {"Vzz_1e21_V_per_m2": 2.89, "asymmetry": 0.07, "isotope": "2H", "quadrupole_coupling_size_MHz": 0.2, "highest_NQR_line_MHz": 0.153}, "H11": {"Vzz_1e21_V_per_m2": 2.99, "asymmetry": 0.05, "isotope": "2H", "quadrupole_coupling_size_MHz": 0.206, "highest_NQR_line_MHz": 0.157}, "H12": {"Vzz_1e21_V_per_m2": 2.96, "asymmetry": 0.06, "isotope": "2H", "quadrupole_coupling_size_MHz": 0.205, "highest_NQR_line_MHz": 0.156}, "H13": {"Vzz_1e21_V_per_m2": 2.85, "asymmetry": 0.07, "isotope": "2H", "quadrupole_coupling_size_MHz": 0.197, "highest_NQR_line_MHz": 0.151}, "H14": {"Vzz_1e21_V_per_m2": 2.9, "asymmetry": 0.06, "isotope": "2H", "quadrupole_coupling_size_MHz": 0.2, "highest_NQR_line_MHz": 0.153}, "Fe": {"Vzz_1e21_V_per_m2": 10.6, "asymmetry": 0.23}, "C1": {"Vzz_1e21_V_per_m2": -3.56, "asymmetry": 0.82}, "C2": {"Vzz_1e21_V_per_m2": 2.01, "asymmetry": 0.24}, "C3": {"Vzz_1e21_V_per_m2": 2.93, "asymmetry": 0.19}, "C4": {"Vzz_1e21_V_per_m2": 3.32, "asymmetry": 0.89}, "C5": {"Vzz_1e21_V_per_m2": -2.86, "asymmetry": 0.36}, "C6": {"Vzz_1e21_V_per_m2": 2.58, "asymmetry": 0.26}, "C7": {"Vzz_1e21_V_per_m2": 1.96, "asymmetry": 0.18}, "C8": {"Vzz_1e21_V_per_m2": 1.96, "asymmetry": 0.56}, "C9": {"Vzz_1e21_V_per_m2": 2.45, "asymmetry": 0.19}, "C10": {"Vzz_1e21_V_per_m2": 2.1, "asymmetry": 0.28}, "C11": {"Vzz_1e21_V_per_m2": 2.36, "asymmetry": 0.66}, "C12": {"Vzz_1e21_V_per_m2": 2.69, "asymmetry": 0.09}, "C13": {"Vzz_1e21_V_per_m2": 2.03, "asymmetry": 0.25}, "C14": {"Vzz_1e21_V_per_m2": 1.69, "asymmetry": 0.46}, "C15": {"Vzz_1e21_V_per_m2": 1.91, "asymmetry": 0.32}, "C16": {"Vzz_1e21_V_per_m2": 1.6, "asymmetry": 0.18}, "C17": {"Vzz_1e21_V_per_m2": 3.38, "asymmetry": 0.71}, "C18": {"Vzz_1e21_V_per_m2": 2.0, "asymmetry": 0.21}, "C19": {"Vzz_1e21_V_per_m2": 2.86, "asymmetry": 0.67}, "C20": {"Vzz_1e21_V_per_m2": 1.96, "asymmetry": 0.22}, "O1": {"Vzz_1e21_V_per_m2": -15.8, "asymmetry": 0.05, "isotope": "17O", "quadrupole_coupling_size_MHz": 9.8, "highest_NQR_line_MHz": 2.94}, "O2": {"Vzz_1e21_V_per_m2": -16.2, "asymmetry": 0.11, "isotope": "17O", "quadrupole_coupling_size_MHz": 10.0, "highest_NQR_line_MHz": 2.99}, "Cl": {"Vzz_1e21_V_per_m2": 34.4, "asymmetry": 0.13, "Vzz_axis": "towards a neighbouring C", "isotope": "35Cl", "quadrupole_coupling_size_MHz": 67.9, "highest_NQR_line_MHz": 34.0}}}, "structure": {"cell": {"a": 6.036, "b": 10.41, "c": 12.904, "alpha": 73.72, "beta": 83.47, "gamma": 82.16}, "sites": [["N", "2i", 0.1884, 0.0222, 0.2494], ["H", "2i", 0.0577, 0.6096, 0.7398], ["H", "2i", 0.111, 0.6559, 0.1012], ["H", "2i", 0.1199, 0.3471, 0.0644], ["H", "2i", 0.1614, 0.2177, 0.7684], ["H", "2i", 0.2141, 0.9715, 0.6449], ["H", "2i", 0.1639, 0.9336, 0.0219], ["H", "2i", 0.2433, 0.6409, 0.9103], ["H", "2i", 0.2462, 0.5707, 0.2671], ["H", "2i", 0.3414, 0.8464, 0.507], ["H", "2i", 0.3042, 0.2969, 0.4553], ["H", "2i", 0.3315, 0.4737, 0.0918], ["H", "2i", 0.3736, 0.4793, 0.6289], ["H", "2i", 0.4308, 0.1746, 0.3153], ["H", "2i", 0.4664, 0.7821, 0.9602], ["Fe", "2i", 0.3415, 0.3941, 0.855], ["C", "2i", 0.0254, 0.7678, 0.5197], ["C", "2i", 0.0599, 0.301, 0.9115], ["C", "2i", 0.1025, 0.9111, 0.6241], ["C", "2i", 0.068, 0.0257, 0.1607], ["C", "2i", 0.1157, 0.094, 0.3273], ["C", "2i", 0.1742, 0.8411, 0.5473], ["C", "2i", 0.1826, 0.3027, 0.9991], ["C", "2i", 0.2014, 0.2334, 0.8429], ["C", "2i", 0.1924, 0.238, 0.4328], ["C", "2i", 0.2293, 0.5773, 0.7595], ["C", "2i", 0.2089, 0.9439, 0.0977], ["C", "2i", 0.2628, 0.1691, 0.3549], ["C", "2i", 0.3266, 0.5927, 0.8503], ["C", "2i", 0.4011, 0.2356, 0.986], ["C", "2i", 0.3966, 0.5088, 0.7006], ["C", "2i", 0.4127, 0.1891, 0.8901], ["C", "2i", 0.3904, 0.9389, 0.2471], ["C", "2i", 0.4027, 0.5177, 0.2446], ["C", "2i", 0.3988, 0.8907, 0.147], ["C", "2i", 0.4463, 0.4665, 0.152], ["O", "2i", 0.1156, 0.9121, 0.8566], ["O", "2i", 0.4734, 0.0877, 0.686], ["Cl", "2i", 0.1156, 0.6796, 0.4234]], "relaxed_in": "r²SCAN+rVV10", "starting_structure": "a measured one from the Crystallography Open Database"}, "ground_state": {"method": "r²SCAN+rVV10", "program": "dft", "energy_above_hull_meV_per_atom": 272, "magnetic_order": "none"}, "notes_on_the_results": {"notes": ["By Löwdin's projections, Cl's p orbital along the axis of Vzz holds 1.28 electrons, and the two across it 1.94 each on average. These counts move charge from anions to cations, so they compare only between sites with like neighbours, and to about 0.03 electron. In our tests such counts followed large changes of a gradient, but not always those of about 10%.", "Where the asymmetry is near 1, Vzz's sign and axis say little.", "The remaining notes are on the crystal's structure and ground state.", "In our tests on crystals of molecules, so narrow a gap in r²SCAN+rVV10 was typically 40 to 50% narrower than HSE06's."]}, "run_times": {"this_property": ["r²SCAN+rVV10 single point with electric field gradients (78 atoms, 64 k-points): 25 s on 16 vCPUs (AMD EPYC).", "r²SCAN+rVV10 single point (78 atoms, 64 k-points): 1.8 min on 16 vCPUs (Intel Xeon).", "Together these used 35 vCPU-minutes."]}}